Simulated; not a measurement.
{"formula": "In2Se3", "space_group": "Cc", "property": "infrared spectrum", "method": {"name": "r²SCAN+rVV10, from the harmonic vibrations at Γ and the Born charges, with the response to a field in r²SCAN", "program": "dft", "known_error": "In our tests of r²SCAN on 200 measured infrared and Raman lines of 41 crystals, half of the frequencies were within 1.6% and nine in ten within 7%, soft ones worst, but no intensity was compared with a measurement."}, "notes": ["By symmetry, the optical modes are 13A′ + 14A″, seen in both Raman and infrared spectra.", "Only a few kinds of bond are examined in naming a mode's motion, so it may also stretch others.", "The lines are at their harmonic, transverse frequencies. Stability away from Γ wasn't calculated. Intensities are areas, averaged over directions and for a mole of the formula as it's written. A relative one has the largest as 100. Brackets give the direction of the field that is absorbed. Only the main shares of the kinetic energy are given."], "caution": "Some of these results are doubtful; see the notes after them.", "values": {"infrared_active_lines": 27, "strongest_line_cm-1": 181, "its_intensity_km_per_mol": 176, "total_intensity_km_per_mol": 858, "highest_polar_longitudinal_frequency_cm-1": 249, "lines": [{"frequency_cm-1": 37, "symmetry": "A″ (∥ b)", "relative_intensity": 0, "raman_active": true, "kinetic_energy": "In 56%, Se 44%"}, {"frequency_cm-1": 42, "symmetry": "A′ (⊥ b)", "relative_intensity": 3, "raman_active": true, "kinetic_energy": "Se 55%, In 45%"}, {"frequency_cm-1": 49, "symmetry": "A″ (∥ b)", "relative_intensity": 3, "raman_active": true, "kinetic_energy": "Se 85%, In 15%"}, {"frequency_cm-1": 58, "symmetry": "A′ (⊥ b)", "relative_intensity": 12, "raman_active": true, "kinetic_energy": "Se 69%, In 31%"}, {"frequency_cm-1": 61, "symmetry": "A′ (⊥ b)", "relative_intensity": 3, "raman_active": true, "kinetic_energy": "In 58%, Se 42%"}, {"frequency_cm-1": 68, "symmetry": "A″ (∥ b)", "relative_intensity": 0, "raman_active": true, "kinetic_energy": "In 62%, Se 38%"}, {"frequency_cm-1": 77, "symmetry": "A′ (⊥ b)", "relative_intensity": 4, "raman_active": true, "kinetic_energy": "In 55%, Se 45%"}, {"frequency_cm-1": 79, "symmetry": "A″ (∥ b)", "relative_intensity": 4, "raman_active": true, "kinetic_energy": "Se 56%, In 44%"}, {"frequency_cm-1": 86, "symmetry": "A″ (∥ b)", "relative_intensity": 0, "raman_active": true, "kinetic_energy": "In 61%, Se 39%"}, {"frequency_cm-1": 88, "symmetry": "A′ (⊥ b)", "relative_intensity": 0, "raman_active": true, "kinetic_energy": "In 61%, Se 39%"}, {"frequency_cm-1": 99, "symmetry": "A″ (∥ b)", "relative_intensity": 2, "raman_active": true, "kinetic_energy": "Se 56%, In 44%"}, {"frequency_cm-1": 140, "symmetry": "A′ (⊥ b)", "relative_intensity": 3, "raman_active": true, "kinetic_energy": "Se 91%"}, {"frequency_cm-1": 168, "symmetry": "A″ (∥ b)", "relative_intensity": 11, "raman_active": true, "kinetic_energy": "Se 70%, In 30%"}, {"frequency_cm-1": 171, "symmetry": "A″ (∥ b)", "relative_intensity": 0, "raman_active": true, "kinetic_energy": "Se 68%, In 32%"}, {"frequency_cm-1": 174, "symmetry": "A′ (⊥ b)", "relative_intensity": 18, "raman_active": true, "kinetic_energy": "Se 82%, In 18%", "motion": "stretches In–Se"}, {"frequency_cm-1": 181, "symmetry": "A′ (⊥ b)", "relative_intensity": 100, "raman_active": true, "kinetic_energy": "Se 64%, In 36%", "motion": "stretches In–Se"}, {"frequency_cm-1": 187, "symmetry": "A′ (⊥ b)", "relative_intensity": 88, "raman_active": true, "kinetic_energy": "Se 65%, In 35%", "motion": "stretches In–Se"}, {"frequency_cm-1": 188, "symmetry": "A″ (∥ b)", "relative_intensity": 14, "raman_active": true, "kinetic_energy": "Se 75%, In 25%", "motion": "stretches In–Se"}, {"frequency_cm-1": 191, "symmetry": "A″ (∥ b)", "relative_intensity": 41, "raman_active": true, "kinetic_energy": "Se 64%, In 36%", "motion": "stretches In–Se"}, {"frequency_cm-1": 192, "symmetry": "A′ (⊥ b)", "relative_intensity": 9, "raman_active": true, "kinetic_energy": "Se 68%, In 32%", "motion": "stretches In–Se"}, {"frequency_cm-1": 195, "symmetry": "A″ (∥ b)", "relative_intensity": 42, "raman_active": true, "kinetic_energy": "Se 67%, In 33%", "motion": "stretches In–Se"}, {"frequency_cm-1": 197, "symmetry": "A″ (∥ b)", "relative_intensity": 14, "raman_active": true, "kinetic_energy": "Se 72%, In 28%", "motion": "stretches In–Se"}, {"frequency_cm-1": 199, "symmetry": "A′ (⊥ b)", "relative_intensity": 1, "raman_active": true, "kinetic_energy": "Se 65%, In 35%", "motion": "stretches In–Se"}, {"frequency_cm-1": 229, "symmetry": "A″ (∥ b)", "relative_intensity": 24, "raman_active": true, "kinetic_energy": "Se 62%, In 38%", "motion": "stretches In–Se"}, {"frequency_cm-1": 229, "symmetry": "A′ (⊥ b)", "relative_intensity": 69, "raman_active": true, "kinetic_energy": "Se 62%, In 38%", "motion": "stretches In–Se"}, {"frequency_cm-1": 235, "symmetry": "A′ (⊥ b)", "relative_intensity": 19, "raman_active": true, "kinetic_energy": "Se 51%, In 49%", "motion": "stretches In–Se"}, {"frequency_cm-1": 235, "symmetry": "A″ (∥ b)", "relative_intensity": 0, "raman_active": true, "kinetic_energy": "Se 54%, In 46%", "motion": "stretches In–Se"}]}, "structure": {"cell": {"a": 7.093, "b": 12.275, "c": 7.077, "beta": 109.23}, "sites": [["In", "4a", 0, 0.0847, 0], ["In", "4a", 0.0281, 0.2558, 0.5036], ["Se", "4a", 0.1249, 0.4243, 0.3517], ["Se", "4a", 0.138, 0.2669, 0.8956], ["Se", "4a", 0.1781, 0.0801, 0.3912]], "relaxed_in": "r²SCAN+rVV10", "starting_structure": "a calculated one from the Alexandria database"}, "ground_state": {"method": "r²SCAN+rVV10", "program": "dft", "energy_above_hull_meV_per_atom": 9, "magnetic_order": "none"}, "notes_on_the_results": {"notes": ["The second strongest line, at 187 cm⁻¹, is 88% as strong as the strongest, so a small error could make them change places.", "The Born charges, as means over directions and each element's atoms, are 2.80 for In and −1.87 for Se. A line's dipole needn't follow from the mean Born charges, since their principal values run from −2.58 to −0.83 for Se.", "The remaining notes are on the crystal's structure and ground state.", "The crystal lies 9 meV per atom above another structure of this formula, one built by analogy with a form of In₂S₃, in space group I4_1/amd.", "At its size, the gap in r²SCAN+rVV10 is typically 20 to 40% too narrow, by our tests, and can be under half the real one."]}, "run_times": {"this_property": ["r²SCAN+rVV10 finite-difference Γ-point phonons with their ground state (10 atoms, 100 k-points): 3.3 min on 16 vCPUs (Intel Xeon).", "r²SCAN DFPT permittivity and Born charges with their ground state (10 atoms, 100 k-points, further k-points of its own for the field's response): 90 s on 16 vCPUs (AMD EPYC).", "Together these used 77 vCPU-minutes."]}}